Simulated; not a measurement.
{"formula": "(NH3OH)2SiF6·2H2O", "space_group": "C2/c", "property": "electric field gradients and quadrupole couplings", "method": {"name": "r²SCAN+rVV10", "program": "dft", "known_error": "In our tests on 74 crystals, 83 quadrupole couplings of various elements lay typically 10% from the measured ones, and within 25% four times in five, though small ones can be far off."}, "notes": ["The gradients are for atoms at rest. Vzz is the tensor's principal value of largest size. A coupling is the size of eQVzz/h, for the isotope's tabulated quadrupole moment Q (Stone, IAEA, INDC(NDS)-0833, 2021). A site's number counts its element's sites in the structure's order.", "Our tests had no ²H, and no ¹⁴N in a molecule. Where water or a CH₃, NH₃ or NH₄ group turns, a measured coupling is an average, and can be far smaller.", "The remaining notes are on the crystal's structure and ground state.", "In a crystal of molecules, the gap in r²SCAN+rVV10 was typically 35 to 45% narrower than by G₀W₀ in our tests."], "caution": "Some of these results are doubtful; see the notes after them.", "structure": {"cell": {"a": 13.166, "b": 7.239, "c": 10.266, "beta": 128.81}, "sites": [["N", "8f", 0.2437, 0.0787, 0.1999], ["H", "8f", 0.0608, 0.2784, 0.4192], ["H", "8f", 0.0583, 0.4968, 0.421], ["H", "8f", 0.1441, 0.0657, 0.1248], ["H", "8f", 0.1801, 0.4115, 0.3685], ["H", "8f", 0.2179, 0.389, 0.6783], ["H", "8f", 0.231, 0.3191, 0.845], ["Si", "4e", 0, 0.8856, 0.25], ["O", "8f", 0.1148, 0.389, 0.458], ["O", "8f", 0.2004, 0.4081, 0.2891], ["F", "8f", 0.0054, 0.0526, 0.3713], ["F", "8f", 0.0043, 0.2778, 0.8718], ["F", "8f", 0.1643, 0.1152, 0.874]], "relaxed_in": "r²SCAN+rVV10", "starting_structure": "a measured one from the Crystallography Open Database"}, "values": {"sites": {"N": {"Vzz_1e21_V_per_m2": 8.97, "asymmetry": 0.16, "Vzz_axis": "towards a neighbouring O", "isotope": "14N", "quadrupole_coupling_size_MHz": 4.43, "highest_NQR_line_MHz": 3.5}, "H1": {"Vzz_1e21_V_per_m2": 3.64, "asymmetry": 0.09, "isotope": "2H", "quadrupole_coupling_size_MHz": 0.251, "highest_NQR_line_MHz": 0.194}, "H2": {"Vzz_1e21_V_per_m2": 3.6, "asymmetry": 0.08, "isotope": "2H", "quadrupole_coupling_size_MHz": 0.249, "highest_NQR_line_MHz": 0.192}, "H3": {"Vzz_1e21_V_per_m2": 2.92, "asymmetry": 0.1, "isotope": "2H", "quadrupole_coupling_size_MHz": 0.202, "highest_NQR_line_MHz": 0.156}, "H4": {"Vzz_1e21_V_per_m2": 2.49, "asymmetry": 0.3, "isotope": "2H", "quadrupole_coupling_size_MHz": 0.172, "highest_NQR_line_MHz": 0.142}, "H5": {"Vzz_1e21_V_per_m2": 2.38, "asymmetry": 0.08, "isotope": "2H", "quadrupole_coupling_size_MHz": 0.164, "highest_NQR_line_MHz": 0.126}, "H6": {"Vzz_1e21_V_per_m2": 2.73, "asymmetry": 0.11, "isotope": "2H", "quadrupole_coupling_size_MHz": 0.189, "highest_NQR_line_MHz": 0.147}, "Si": {"Vzz_1e21_V_per_m2": -0.64, "asymmetry": 0.0}, "O1": {"Vzz_1e21_V_per_m2": -12.1, "asymmetry": 0.93, "isotope": "17O", "quadrupole_coupling_size_MHz": 7.46, "highest_NQR_line_MHz": 2.0}, "O2": {"Vzz_1e21_V_per_m2": 26.2, "asymmetry": 0.71, "isotope": "17O", "quadrupole_coupling_size_MHz": 16.2, "highest_NQR_line_MHz": 4.5}, "F1": {"Vzz_1e21_V_per_m2": 11.6, "asymmetry": 0.07}, "F2": {"Vzz_1e21_V_per_m2": 11.8, "asymmetry": 0.1}, "F3": {"Vzz_1e21_V_per_m2": 11.3, "asymmetry": 0.14}}}, "ground_state": {"method": "r²SCAN+rVV10", "program": "dft", "energy_above_hull_meV_per_atom": 135, "magnetic_order": "none"}, "notes_on_the_results": {"notes": ["By Löwdin's projections, N's p orbital along the axis of Vzz holds 1.00 electrons, and the two across it 1.42 each on average. These counts move charge from anions to cations, so they compare only between sites with like neighbours, and to about 0.03 electron. In our tests such counts followed large changes of a gradient, but not always those of about 10%.", "Where the asymmetry is near 1, Vzz's sign and axis say little.", "The remaining notes are on the crystal's structure and ground state.", "Its volume ends 6% smaller than in the measured structure from which it began. The calculation leaves out thermal and zero-point expansion."]}, "run_times": {"this_property": ["r²SCAN+rVV10 single point with electric field gradients (50 atoms, 100 k-points): 20 s on 16 vCPUs (Intel Xeon).", "r²SCAN+rVV10 single point (50 atoms, 100 k-points): 36 s on 16 vCPUs (Intel Xeon).", "Together these used 15 vCPU-minutes."]}}